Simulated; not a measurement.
{"formula": "NdGa6", "space_group": "P4/nbm", "property": "relaxed structure and formation energy", "method": {"name": "r²SCAN", "program": "our DFT code", "known_error": "On compounds of trivalent lanthanides with 4f in the core in our tests, it missed measured volumes by 1.5% and five formation enthalpies by 0.1 eV per atom on average. Its competing phases and elements may have used one too. Put on one zero, their energies agreed within 0.13 meV per atom in nine of ten, but about one magnetic run in fifty ended in another state."}, "notes": ["The hull is built from a list of measured and predicted phases of these elements, in the same method. Most of those were relaxed by a learned potential and then loosely by DFT, which in a few left the potential's cell as it was.", "The states at the Fermi level are averaged over about 0.1 eV.", "A label such as Ga1 counts that element's sites, in the structure's order.", "The formation energy is relative to double hcp Nd and α-Ga.", "Our list of phases has no other structure of this formula, so none was compared.", "Nd is calculated as trivalent, with its 4f electrons held in the core, so their moment and levels are left out. Its PAW file is pslibrary's, regenerated with an added f projector that was set by agreement with VASP.", "Holding 4f in the core leaves false steps in formation energy from one lanthanide to the next. The energy above the hull mostly cancels these steps. A frozen 4f shell overstates the lanthanides' contraction. In our r²SCAN tests against measured cells, insulators' volumes were typically 2% too large with Pr or Nd and 1 to 2% too small with Dy to Tm, against 0.5% too large with Y, La or Lu."], "structure": {"origin_choice": 2, "cell": {"a": 6.017, "c": 7.597}, "sites": [["Nd", "2c", 0.75, 0.25, 0], ["Ga", "4g", 0.25, 0.25, 0.1611], ["Ga", "8m", 0.0443, 0.9557, 0.3458]], "relaxed_in": "r²SCAN", "before_relaxation": {"source": "a calculated one from the Materials Project", "space_group": "P4/nbm", "origin_choice": 2, "cell": {"a": 6.008, "c": 7.616}, "sites": [["Nd", "2c", 0.75, 0.25, 0], ["Ga", "4g", 0.25, 0.25, 0.1601], ["Ga", "8m", 0.0407, 0.9593, 0.3444]]}}, "values": {"formation_energy_eV_per_atom": -0.386, "energy_above_hull_meV_per_atom": 0, "band_gap_eV": 0.0, "states_at_fermi_level_per_eV_per_atom": 0.12, "unenhanced_sommerfeld_coefficient_mJ_per_K2_per_mol_of_atoms": 0.28, "density_g_per_cm3": 6.79, "volume_Å3_per_atom": 19.64, "magnetic_order_without_4f_moments": "none", "dimensions_of_bonding": 3, "is_polar": false, "nearest_neighbours_Å": {"Ga–Ga": 2.45, "Nd–Ga": 3.16}, "neighbours": {"Nd": "16 Ga (4 at 3.16, 8 at 3.25 and 4 at 3.63 Å)", "Ga1": "5 Ga (1 at 2.45 and 4 at 2.58 Å) and 4 Nd at 3.25 Å", "Ga2": "10 Ga (3 at 2.46 to 2.58 and 7 at 3.06 to 3.50 Å) and 2 Nd at 3.16 and 3.63 Å"}, "lowest_mixture_of_other_formulas": [{"formula": "Nd3Ga8", "space_group": "Immm", "share_of_atoms": 0.524, "formation_energy_eV_per_atom": -0.694, "structure_is_from": "Alexandria"}, {"formula": "Ga", "share_of_atoms": 0.476}], "energy_above_that_mixture_meV_per_atom": -23}, "notes_on_the_results": {"notes": ["DFT reaches this structure both by itself and after a learned potential has taken the relaxation's first steps. No distortion of lower symmetry was looked for, except any that an order of spins or orbitals brings, so the crystal may be unstable against one.", "No moments survive from a start with parallel spins.", "Its electrons could fill whole bands, but these overlap the next by at least 1.17 eV."]}, "run_times": {"relaxation_and_ground_state": ["The learned potential PET-OMat, first guess at the structure, which DFT may not use (14 atoms): 12 s on 4 vCPUs (AMD EPYC).", "Our DFT code, r²SCAN single point, 5 runs (14 atoms): from 13 s (108 k-points, light settings) to 32 s (320 k-points) on 4 vCPUs (AMD EPYC), summing to 1.7 min.", "Our DFT code, r²SCAN relaxation, 2 runs (14 atoms): 16 s (320 k-points, 3 steps) and 24 s (150 k-points, 7 steps) on 16 vCPUs (AMD EPYC).", "Our DFT code, r²SCAN relaxation (14 atoms, 64 k-points, 4 steps): 29 s on 4 vCPUs (AMD EPYC).", "Our DFT code, r²SCAN single point with band energies (14 atoms, 192 k-points, bands at 90 k-points): 20 s on 16 vCPUs (AMD EPYC).", "Together these used 26 vCPU-minutes."]}}